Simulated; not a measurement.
{"formula": "YZrAg", "space_group": "Cmcm", "property": "plasma frequency and Fermi velocity", "method": {"name": "r²SCAN", "program": "The DFT code and BoltzTraP2 26.3.1", "known_error": "In our tests on 28 metals, its plasma frequencies missed the measured ones by 13% in the median and were mostly too high, most of all in the magnets Fe and FeSn, at 1.7 and 2.6 times the measured."}, "notes": ["BoltzTraP2 interpolated the bands from 1665 irreducible k-points. The sums over the Fermi surface are at 300 K, without spin–orbit coupling. The plasma frequency is Drude's, unscreened. All electrons are taken to have one mean free path λ, which isn't calculated. Correlations that make electrons heavier are left out."], "structure": {"cell": {"a": 3.465, "b": 16.072, "c": 5.117}, "sites": [["Y", "4c", 0, 0.0871, 0.25], ["Zr", "4c", 0, 0.7705, 0.25], ["Ag", "4c", 0, 0.4188, 0.25]], "relaxed_in": "r²SCAN", "starting_structure": "a calculated one from the Alexandria database"}, "values": {"plasma_frequency_eV": 2.98, "rms_fermi_velocity_1e5_m_per_s": 3.23, "resistivity_times_mean_free_path_1e-16_ohm_m2": 19.6, "lowest_plasma_frequency_eV": 2.21, "highest_plasma_frequency_eV": 3.44, "resistivity_times_mean_free_path_along_best_axis_1e-16_ohm_m2": 16.0, "resistivity_times_mean_free_path_along_worst_axis_1e-16_ohm_m2": 33.0}, "ground_state": {"method": "r²SCAN", "program": "dft", "energy_above_hull_meV_per_atom": 85, "magnetic_order": "none"}, "notes_on_the_results": {"notes": ["The plasma frequency is 3.44 eV along a, 3.15 along c and 2.21 along b, with a root mean square of 2.98. On their own k-mesh, these sums have 0.77 states per eV and atom at the Fermi level.", "The resistivity times λ is 16.0 × 10⁻¹⁶ Ω m² along c, 16.6 along a and 33.0 along b, with a harmonic mean of 19.6."]}, "run_times": {"this_property": ["r²SCAN single point with band energies (6 atoms, 336 k-points, bands at 108 k-points): 13 s on 4 vCPUs (AMD EPYC).", "r²SCAN single point with band energies, 6 runs (6 atoms, 336 k-points): from 8 s (bands at 265 k-points) to 22 s (bands at 1,665 k-points) on 16 vCPUs (AMD EPYC), summing to 71 s.", "BoltzTraP2, band interpolation and Boltzmann transport, 4 runs (6 atoms, 6 bands): from 4 s (108 irreducible k-points) to 15 s (1,665 irreducible k-points) on 4 vCPUs (AMD EPYC), summing to 27 s.", "Together these used 22 vCPU-minutes."]}}